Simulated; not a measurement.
{"formula": "Eu", "space_group": "Cmme", "property": "orbital make-up of the electronic states", "method": {"name": "r²SCAN, with Löwdin's projections of the states", "program": "our DFT code", "known_error": "In our tests on 61 crystals, our DFT code and VASP agreed within 0.05 eV on a centre and 1 point on a share nine times in ten, but another choice of orbitals often changes a share by 10 to 60% of itself, and typically moves a centre by 0.1 eV, or by 0.3 for an early metal's d and 0.7 for a metal's p."}, "notes": ["Our DFT code projects the states on free atoms' orbitals, made orthogonal by Löwdin's method, and our own script averages over energy, so counts and shares are approximate.", "A shell's centre is the mean energy of the middle 80% of its filled states, over all its element's atoms, and its marks are the means around their 10% and 90% points. Its count includes its share of the bonds, so a formally empty shell has one too.", "Energies are from the Fermi level, and states are counted down to −12 eV, or −17 for Eu 5d. A shell may have gaps between its marks, so its centre is a mean and needn't be a level. Weight in a distant band can pull a mark far out, and the centre too.", "Densities of states are of both spins, and are converged to about 5%, except beside narrow peaks and in dips. Those at the Fermi level are averaged over about 0.1 eV, so beside a steep edge they take in its tail.", "The rest of the states lies in shells that aren't named, such as most elements' outer s, or in no orbital, as between the atoms. Most metals' empty p shells aren't projected on, so their neighbours' counts and shares take in part of that weight.", "The d shell of Eu is wide enough to take in part of the neighbours' states, so its weight in the filled states and at the Fermi level can be too high.", "These states are calculated without spin–orbit coupling, which would split Eu 4f.", "The remaining notes are on the crystal's structure and ground state.", "r²SCAN puts Eu's filled 4f levels too high, which narrows the gap of a compound of divalent Eu or closes it, and its volume can be 5% too small.", "r²SCAN can choose the wrong magnetic order in a metal."], "caution": "The crystal's structure or ground state is in some doubt; see the notes after the results.", "values": {"filled_shells": {"Eu 5d": {"electrons_per_atom": 1.3, "centre_eV": -0.99, "lower_mark_eV": -2.1, "upper_mark_eV": -0.2}, "Eu 4f": {"electrons_per_atom": 6.9, "centre_eV": -0.56, "lower_mark_eV": -0.7, "upper_mark_eV": -0.5}}, "states_at_the_fermi_level_per_eV_per_atom": 0.62, "mean_states_per_eV_per_atom_in_ranges_from_the_fermi_level": {"−1.5 to 0 eV": 5.47, "−0.3 to 0 eV": 1.06, "0 to 0.3 eV": 0.72, "0 to 1.5 eV": 1.57}, "shares_at_the_fermi_level_percent": {"Eu 5d": 75, "Eu 4f": 17, "the rest": 8}, "states_at_the_fermi_level_per_eV_per_atom_of_its_element": {"Eu 5d": 0.46, "Eu 4f": 0.1}}, "structure": {"cell": {"a": 4.588, "b": 6.152, "c": 6.132}, "sites": [["Eu", "4g", 0, 0.25, 0.2346]], "relaxed_in": "r²SCAN", "starting_structure": "a measured one from the Crystallography Open Database"}, "ground_state": {"method": "r²SCAN", "program": "our DFT code", "energy_above_hull_meV_per_atom": 0, "magnetic_order": "antiferromagnetic"}, "notes_on_the_results": {"notes": ["Within 1.5 eV of the Fermi level the density of states, per eV and atom and averaged over about 0.1 eV, is highest (26.42) at −0.55 eV. It stays above half of that from −0.68 to −0.43 eV. Within 1.5 eV of the Fermi level it is lowest (0.62) at the Fermi level.", "The remaining notes are on the crystal's structure and ground state.", "Its volume ends 8% smaller than in the measured structure from which it began, which is beyond the usual error.", "The crystal's relaxation began in space group Im-3m with 1 atom in the primitive cell, and didn't keep that symmetry.", "A non-collinear magnetic order, of which none was calculated, is likely to be lower."]}, "run_times": {"this_property": ["Our DFT code, r²SCAN single point with density of states (4 atoms, 300 k-points, 1,944-point k-mesh for the density of states, spin-polarised): 24 s on 16 vCPUs (AMD EPYC)."]}}